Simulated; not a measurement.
{"formula": "SbPO4", "space_group": "Pnma", "property": "spin–orbit splittings at the band edges", "method": {"name": "r²SCAN with spin–orbit coupling", "program": "dft", "known_error": "In our tests on 11 semiconductors with no atom heavier than tellurium, r²SCAN's split-off energies were typically 5% under the measured ones (in Carrier and Wei, arXiv:cond-mat/0403409), while its gaps are usually too narrow, and its spin splittings have had only one test against measurement (Sakano et al., arXiv:1205.3005)."}, "notes": ["The bands, and so the gap, were made self-consistent with spin–orbit coupling, with no atom moved.", "The crystal has an inversion, which with time reversal keeps every level twofold, so no band's spins are split.", "Coordinates of k are in the reciprocal axes of the conventional cell.", "The remaining notes are on the crystal's structure and ground state.", "The gap in r²SCAN+rVV10 is typically 20 to 30% too narrow, by our tests."], "caution": "The crystal's structure or ground state is in some doubt; see the notes after the results.", "values": {"r²SCAN_gap_without_the_coupling_eV": 4.32, "r²SCAN_gap_with_the_coupling_eV": 4.27, "valence_top_at": "zone-boundary point k = (0, 0.5, 0.5)", "conduction_bottom_at": "near k = (0, 0.42, 0)", "valence_spin_splitting_meV": 0, "valence_spin_splitting_coefficient_α_eV_Å": 0, "conduction_spin_splitting_meV": 0, "conduction_spin_splitting_coefficient_α_eV_Å": 0}, "structure": {"cell": {"a": 9.397, "b": 6.722, "c": 5.084}, "sites": [["Sb", "4c", 0.157, 0.25, 0.3353], ["P", "4c", 0.3884, 0.25, 0.8015], ["O", "4c", 0.0529, 0.25, 0.6938], ["O", "4c", 0.3493, 0.25, 0.5046], ["O", "8d", 0.1711, 0.5673, 0.4435]], "relaxed_in": "r²SCAN+rVV10", "starting_structure": "a calculated one from the Materials Project"}, "ground_state": {"method": "r²SCAN+rVV10", "program": "dft", "energy_above_hull_meV_per_atom": 6, "magnetic_order": "none"}, "notes_on_the_results": {"notes": ["Without the coupling, neither edge is a threefold level that lies clear of the other bands, so no split-off energy is given.", "The remaining notes are on the crystal's structure and ground state.", "The crystal's relaxation moved far from the starting structure.", "The crystal's strongest bonds, judged by their lengths, formed layers before its relaxation, and now form a three-dimensional network.", "The crystal lies 6 meV per atom above another structure of this formula, one from the Materials Project in space group P2_1/m, whose strongest bonds, judged by their lengths, form layers."]}, "run_times": {"this_property": ["r²SCAN single point, 2 runs (24 atoms): 14 s (36 k-points) and 28 s (120 k-points) on 4 vCPUs (Intel Xeon).", "r²SCAN single point with band energies, 2 runs (24 atoms, 36 k-points): 9 s (bands at 27 k-points) and 14 s (bands at 61 k-points) on 16 vCPUs (Intel Xeon).", "r²SCAN single point with band energies (24 atoms, 36 k-points, bands at 14 k-points): 16 s on 4 vCPUs (Intel Xeon).", "r²SCAN+SOC single point with band energies (24 atoms, 36 k-points, with a search for the band edges over many further k-points): 16 s on 16 vCPUs (AMD EPYC).", "Together these used 14 vCPU-minutes."]}}